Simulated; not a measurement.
{"formula": "NaBaP3O9", "space_group": "P2_12_12_1", "property": "the gap in a hybrid whose share of exact exchange follows the crystal's screening", "method": {"name": "a dielectric-dependent hybrid, starting from the crystal as relaxed in r²SCAN", "program": "dft", "run_in": "DD-r²SCANH with spin–orbit coupling", "in_general": "DD-r²SCANH is r²SCAN with a share 1/ε∞ of exact exchange at every range. Elements beyond Ni bring spin–orbit coupling, except beside some lanthanides. Zero-point motion, narrowing wide gaps by up to 1 eV, is omitted. Allowing for both, over 39 solids (Riemelmoser et al., 2026, Nat. Commun. 17, 8323) its mean error was 0.1 eV for gaps under 4.5 eV and 0.4 above. HSE06 rivals it only below 2 eV. The DFT code gives the permittivity and the levels, and our own scripts find the band edges among them.", "caveats": ["This hybrid has no fitted number, but its authors chose r²SCAN as its base by agreement with measured band gaps, and this crystal may have been among those compared."]}, "notes": ["The DFT code calculated the crystal as relaxed in r²SCAN, with no atom moved, in the dielectric-dependent hybrid DD-r²SCANH, which here is r²SCAN with 40.7% exact exchange at every range."], "structure": {"cell": {"a": 5.773, "b": 11.09, "c": 12.32}, "sites": [["Na", "4a", 0.102, 0.0245, 0.3647], ["Ba", "4a", 0.0965, 0.3925, 0.4176], ["P", "4a", 0.09, 0.2996, 0.6854], ["P", "4a", 0.1022, 0.6512, 0.6438], ["P", "4a", 0.115, 0.9121, 0.6292], ["O", "4a", 0.0106, 0.0611, 0.9275], ["O", "4a", 0.0218, 0.999, 0.5481], ["O", "4a", 0.0846, 0.1805, 0.7593], ["O", "4a", 0.0816, 0.4028, 0.7766], ["O", "4a", 0.1062, 0.7785, 0.58], ["O", "4a", 0.1224, 0.8038, 0.8846], ["O", "4a", 0.1576, 0.062, 0.1807], ["O", "4a", 0.169, 0.3741, 0.1943], ["O", "4a", 0.1845, 0.6931, 0.1271]], "relaxed_in": "r²SCAN", "starting_structure": "a measured one from the Crystallography Open Database"}, "values": {"band_gap_by_DD-r²SCANH_in_eV": 10.08, "excess_of_the_least_direct_gap_over_the_band_gap_by_DD-r²SCANH_in_eV": 0, "electronic_permittivity_by_r²SCAN": 2.46}, "notes_on_the_results": {"notes": ["That share is the inverse of the electronic permittivity, which by perturbation theory in r²SCAN is 2.46, the mean of the principal values 2.41, 2.47 and 2.49.", "Band gap in DD-r²SCANH, with spin–orbit coupling: 10.08 eV, direct, at Γ. Without the coupling the band gap is the same. The change that the coupling makes was found on a coarser k-mesh.", "DD-r²SCANH tends to overestimate gaps over 10 eV. In four solids to which it gives 13 to 23 eV, it lies 0.2 to 1.7 eV above the measured gaps, or 0.2 to 1.5 with zero-point motion allowed for (Riemelmoser et al., 2026, Nat. Commun. 17, 8323)."]}, "run_times": {"this_calculation": ["r²SCAN DFPT permittivity and Born charges with their ground state (56 atoms, 12 k-points, further k-points of its own for the field's response): 87 s on 16 vCPUs (Intel Xeon).", "r²SCAN-based global hybrid single point with band energies (56 atoms, 8 k-points, bands at 5 k-points): 9.3 min on 32 vCPUs (Intel Xeon).", "r²SCAN-based global hybrid single point with band energies (56 atoms, 4 k-points, bands at 7 k-points): 5.2 min on 16 vCPUs (AMD EPYC).", "r²SCAN+SOC single point with band energies (56 atoms, 8 k-points, with a search for the band edges over many further k-points): 80 s on 16 vCPUs (AMD EPYC).", "r²SCAN-based global hybrid+SOC single point with band energies (56 atoms, 4 k-points, bands at 2 k-points): 32 min on 16 vCPUs (AMD EPYC).", "Together these used 16 vCPU-hours."]}}